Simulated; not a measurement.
{"material": "amorphous SiO₂/largely crystalline HfO₂ with an oxide layer of 50% Na and 50% Tc, at 10.9×10¹⁴ cations/cm²", "family": "thinner and thicker dipole layers between amorphous silica and largely crystalline hafnia", "design": {"dopant": "Na", "codopant": "Tc", "share": 50, "cations": 12}, "added_cations_1e14_per_cm2": {"Na": 5.44, "Tc": 5.44}, "method": "Learned potentials made this structure. NEP89 quenched the two films, and PET-MAD relaxed them, and then, with every mass set to 25 u, melted the middle of the stack at 5000 K, held it at 3200 K for 4.5 ps, cooled it to 1400 K in 9 ps and then to 100 K, and relaxed it. r²SCAN at 500 eV (PAW, Γ point, dipole correction) then relaxed it for up to 12 steps, towards 0.12 eV/Å. Atoms tagged 0 stayed where the potentials put them, and those tagged 2 moved as one body. The undoped stacks' and crystalline oxides' values were calculated beforehand in the DFT code, with the same PAW files. A threshold shift is the vacuum step of a blank, which is the same stack with a layer of HfO₂, less this stack's. In trials with Tc alone, at eight cations a cell, no chain of bonds joined the silica to the hafnia in 8 of 11 cells. The shift of such a cell is that of two separate faces with the oxide between them, and not of a bonded gate stack. The blank's layer has as many cations as this one. What HSE06 adds to the blank is taken from a blank with eight. No cell was tested for whether bonds still join the silica to the hafnia.", "check_against_measurements": "At this dose the method failed its check. With La, Al and Y, mean shifts from the blank were 0.37 V off, where predicting no shift gives 0.29, though the three came out in the measured order. From the stack with no layer, which wasn't the check's zero, they were 0.20 V off. The measured values were interpolated or scaled from other doses, and the other elements and quantities are unchecked at this one. No measured shift was compared for Na. No measured shift was compared for Tc.", "limits": "There is no silicon channel, gate metal or fixed charge, and the layer was put at the interface by hand. The potentials have no explicit long-range electrostatics. PET-MAD's energies favour large dipoles more than r²SCAN's do, so it probably exaggerates differences between layers. The slab's free faces can set its gap. The melt's height is fixed by an assumed volume for each oxide, which the added thickness mostly repeats.", "note": "This is one small glass. Its step scatters from glass to glass by 0.6 to 1.2 V, depending on the layer, so only the mean of many is a prediction. A state's shares are as the DFT code divides it among the atoms, and another division would give other shares.", "zero_of_the_shifts": "The blank only adds HfO₂ to HfO₂, which should shift nothing, yet its vacuum step lies 0.41 ± 0.05 V from that of the stack with no layer, for an unknown cause. So the zero of these shifts is unsure by about that much, and those from the blank were mostly more negative than the measured ones.", "r2SCAN": {"vacuum_step_hafnia_less_silica_eV": 1.651, "slab_gap_eV": 1.54, "highest_filled_state_shares": {"O": 0.95, "Si": 0.0, "Hf": 0.05, "Na": 0.0, "Tc": 0.0}, "lowest_empty_state_shares": {"O": 0.45, "Si": 0.0, "Hf": 0.02, "Na": 0.01, "Tc": 0.52}, "threshold_shift_V": -3.541, "largest_force_left_eV_per_angstrom": 1.805, "dopants": {"Na": {"effective_coordination_number": 4.81, "oxygen_bond_angstrom": 2.382, "share_of_its_oxygens_on_Si": 0.17, "share_of_its_oxygens_on_Hf": 0.45}, "Tc": {"effective_coordination_number": 4.13, "oxygen_bond_angstrom": 1.746, "share_of_its_oxygens_on_Si": 0.0, "share_of_its_oxygens_on_Hf": 0.38}}, "Si_O_Si_bridges": 48, "oxygens_on_one_Si": 0, "O_O_bonds": 0}, "structure_from_the_learned_potentials": {"cell_angstrom": [10.5, 10.5, 32.0], "elements": "O Si O O O O O O Si Si O O O Si O O O Si O O Si O O O Si Si O Si Si Si Si O O O O O O Si Si O Si O Si O O O O O Si Si O O O Si O O O Si O O Si O Si O O Si Si O O O O O Hf O O O Hf O O O O O O O O O Hf O Hf O O O O O O O Hf O O O O O Hf O Hf O O O Hf O Hf Hf Hf O O O Hf O Hf Hf O O O Hf Hf O Hf O Hf O O Hf O O O Hf O Hf Hf Hf O Hf O O O O O O O O O O Na O O Tc O Tc O Na O O O O O Na O O O O O Tc O Tc O Tc Tc Na Na Na", "tags": "110000110001111101010001101100011000100010010101110001001001010101101000212111222211222212122122111221111212222212121111211221222122111112122111111111111111111111111111111111111111", "positions_angstrom": [[10.437, 4.126, 11.939], [0.738, 1.186, 9.187], [7.84, 9.416, 5.618], [8.157, 5.403, 7.407], [1.144, 0.239, 5.864], [3.814, 4.537, 5.605], [6.744, 8.816, 10.167], [6.687, 0.969, 9.705], [5.002, 1.686, 6.14], [2.759, 5.348, 6.568], [5.724, 2.92, 5.394], [4.522, 1.628, 12.013], [4.512, 10.128, 10.093], [4.399, 0.028, 11.721], [7.686, 4.998, 11.586], [6.11, 7.018, 12.039], [7.448, 3.324, 8.915], [9.318, 5.2, 11.314], [1.737, 1.59, 7.986], [2.91, 10.075, 12.241], [8.158, 5.497, 5.779], [0.932, 2.723, 5.666], [3.029, 6.828, 5.986], [9.38, 5.046, 9.698], [9.669, 8.308, 11.692], [9.995, 9.21, 8.67], [9.808, 8.532, 10.092], [1.024, 2.968, 11.495], [6.322, 9.556, 6.184], [4.019, 7.942, 6.602], [8.679, 4.283, 8.457], [5.51, 5.74, 9.88], [9.779, 6.681, 11.838], [1.177, 5.092, 6.466], [6.14, 9.698, 7.802], [0.122, 8.522, 5.621], [1.017, 1.555, 12.396], [4.744, 5.787, 8.464], [5.435, 4.437, 5.848], [9.903, 0.354, 8.719], [6.122, 5.508, 11.407], [5.652, 0.36, 5.523], [0.051, 3.935, 6.244], [5.1, 4.376, 12.039], [9.838, 3.474, 7.639], [4.93, 3.018, 9.887], [8.956, 8.503, 7.657], [1.472, 0.134, 10.228], [1.375, 0.034, 11.866], [6.15, 2.362, 9.039], [4.578, 7.365, 8.038], [5.369, 8.294, 5.77], [9.338, 4.465, 5.29], [6.658, 8.525, 11.771], [8.583, 6.984, 5.379], [2.973, 9.179, 6.511], [0.434, 2.508, 10.046], [1.333, 9.26, 6.468], [5.412, 1.902, 7.685], [2.624, 3.37, 11.352], [9.041, 8.372, 6.036], [5.602, 9.632, 12.394], [1.845, 1.586, 6.367], [8.199, 8.716, 12.285], [5.596, 4.886, 7.411], [4.255, 3.124, 11.369], [6.021, 10.022, 9.373], [3.397, 1.702, 5.957], [0.306, 9.362, 12.279], [3.217, 5.222, 8.15], [0.969, 8.95, 8.025], [6.674, 5.241, 5.15], [6.521, 7.76, 26.424], [7.336, 8.128, 16.87], [10.477, 6.022, 26.797], [9.426, 6.083, 23.186], [8.21, 9.53, 21.574], [7.028, 0.678, 21.241], [2.419, 9.518, 26.844], [5.224, 9.509, 26.793], [2.738, 4.263, 25.02], [0.018, 4.274, 24.834], [1.404, 2.689, 22.744], [9.37, 2.496, 23.207], [2.42, 6.012, 26.838], [7.994, 0.764, 25.033], [6.52, 0.761, 26.42], [7.666, 9.514, 26.85], [0.176, 4.259, 22.748], [0.024, 0.765, 24.837], [9.526, 0.794, 21.225], [10.47, 2.525, 26.788], [2.743, 0.763, 25.029], [4.338, 7.927, 21.132], [5.274, 7.755, 24.835], [7.996, 7.768, 25.039], [6.337, 4.441, 19.284], [1.414, 5.821, 22.428], [6.812, 4.327, 21.282], [5.267, 4.26, 24.828], [2.414, 2.517, 26.839], [4.058, 2.216, 23.023], [2.936, 9.534, 21.532], [1.825, 7.85, 21.151], [5.591, 0.715, 22.718], [0.026, 7.779, 24.844], [4.484, 2.691, 20.01], [7.99, 4.269, 25.027], [3.858, 6.012, 25.311], [7.661, 2.514, 26.839], [9.108, 6.018, 25.323], [1.27, 4.266, 26.417], [3.167, 6.19, 21.22], [5.273, 0.756, 24.832], [2.658, 6.713, 11.639], [5.223, 6.005, 26.789], [5.614, 7.796, 22.752], [2.948, 9.127, 16.359], [0.362, 7.722, 22.658], [8.131, 6.064, 21.43], [5.219, 2.513, 26.786], [6.725, 9.515, 23.07], [7.922, 3.241, 15.172], [1.276, 7.768, 26.427], [1.27, 0.767, 26.422], [1.619, 6.429, 16.707], [3.859, 9.513, 25.316], [7.666, 6.011, 26.848], [9.103, 2.518, 25.314], [4.204, 6.776, 17.459], [10.476, 9.526, 26.808], [3.854, 2.514, 25.309], [4.156, 6.168, 23.114], [6.677, 6.023, 22.974], [9.409, 9.453, 23.188], [8.087, 2.489, 21.37], [9.374, 4.27, 21.232], [6.516, 4.262, 26.416], [0.375, 0.902, 22.699], [9.112, 9.518, 25.328], [2.744, 7.766, 25.032], [5.46, 4.311, 22.776], [3.603, 4.191, 21.836], [3.07, 4.199, 17.269], [1.146, 7.215, 13.922], [7.604, 5.899, 19.419], [2.054, 5.956, 19.329], [4.673, 5.486, 19.881], [6.146, 4.174, 17.196], [3.237, 1.165, 17.374], [7.034, 7.838, 21.257], [7.416, 2.739, 19.478], [5.478, 7.498, 15.642], [1.395, 9.567, 22.891], [2.004, 0.874, 21.271], [2.548, 6.469, 13.364], [2.509, 4.796, 13.814], [3.206, 2.422, 21.157], [4.14, 9.5, 23.2], [5.844, 7.62, 19.275], [7.886, 9.484, 19.284], [6.596, 2.532, 22.892], [3.893, 7.22, 14.108], [4.366, 0.53, 21.071], [9.947, 9.006, 17.466], [2.974, 3.016, 15.337], [2.52, 9.516, 19.131], [7.922, 0.345, 16.85], [5.193, 2.967, 14.821], [6.392, 5.489, 14.719], [9.556, 7.762, 21.128], [3.427, 10.004, 17.719], [5.099, 9.691, 18.034], [8.285, 9.369, 17.59], [1.984, 3.149, 20.243], [6.433, 3.956, 15.47], [2.8, 5.817, 17.738], [6.071, 0.947, 19.226], [2.739, 8.32, 9.92], [0.507, 7.864, 19.259]]}, "structure_after_r2SCAN": {"cell_angstrom": [10.5, 10.5, 32.0], "elements": "O Si O O O O O O Si Si O O O Si O O O Si O O Si O O O Si Si O Si Si Si Si O O O O O O Si Si O Si O Si O O O O O Si Si O O O Si O O O Si O O Si O Si O O Si Si O O O O O Hf O O O Hf O O O O O O O O O Hf O Hf O O O O O O O Hf O O O O O Hf O Hf O O O Hf O Hf Hf Hf O O O Hf O Hf Hf O O O Hf Hf O Hf O Hf O O Hf O O O Hf O Hf Hf Hf O Hf O O O O O O O O O O Na O O Tc O Tc O Na O O O O O Na O O O O O Tc O Tc O Tc Tc Na Na Na", "tags": "110000110001111101010001101100011000100010010101110001001001010101101000212111222211222212122122111221111212222212121111211221222122111112122111111111111111111111111111111111111111", "positions_angstrom": [[10.434, 4.124, 11.917], [0.74, 1.184, 9.2], [7.84, 9.416, 5.618], [8.157, 5.403, 7.407], [1.144, 0.239, 5.864], [3.814, 4.537, 5.605], [6.782, 8.841, 10.145], [6.706, 0.977, 9.687], [5.002, 1.686, 6.14], [2.759, 5.348, 6.568], [5.724, 2.92, 5.394], [4.541, 1.635, 12.009], [4.526, 10.146, 10.084], [4.412, 0.039, 11.721], [7.682, 5.012, 11.553], [6.09, 7.05, 11.96], [7.448, 3.324, 8.915], [9.315, 5.196, 11.315], [1.737, 1.59, 7.986], [2.923, 10.077, 12.218], [8.158, 5.497, 5.779], [0.932, 2.723, 5.666], [3.029, 6.828, 5.986], [9.38, 5.046, 9.69], [9.686, 8.303, 11.697], [9.995, 9.21, 8.67], [9.818, 8.537, 10.09], [1.024, 2.967, 11.498], [6.322, 9.556, 6.184], [4.019, 7.942, 6.602], [8.679, 4.283, 8.457], [5.512, 5.725, 9.865], [9.787, 6.679, 11.813], [1.177, 5.092, 6.466], [6.14, 9.698, 7.802], [0.122, 8.522, 5.621], [1.012, 1.551, 12.372], [4.744, 5.787, 8.464], [5.435, 4.437, 5.848], [9.903, 0.354, 8.719], [6.124, 5.518, 11.406], [5.652, 0.36, 5.523], [0.051, 3.935, 6.244], [5.096, 4.385, 12.015], [9.838, 3.474, 7.639], [4.925, 3.009, 9.883], [8.956, 8.503, 7.657], [1.476, 0.13, 10.224], [1.384, 0.036, 11.875], [6.149, 2.366, 9.045], [4.578, 7.365, 8.038], [5.369, 8.294, 5.77], [9.338, 4.465, 5.29], [6.679, 8.538, 11.746], [8.583, 6.984, 5.379], [2.973, 9.179, 6.511], [0.437, 2.515, 10.036], [1.333, 9.26, 6.468], [5.412, 1.902, 7.685], [2.626, 3.357, 11.325], [9.041, 8.372, 6.036], [5.627, 9.646, 12.371], [1.845, 1.586, 6.367], [8.21, 8.708, 12.275], [5.596, 4.886, 7.411], [4.252, 3.125, 11.372], [6.032, 10.034, 9.374], [3.397, 1.702, 5.957], [0.321, 9.36, 12.268], [3.217, 5.222, 8.15], [0.969, 8.95, 8.025], [6.674, 5.241, 5.15], [6.707, 8.229, 26.095], [7.503, 8.675, 16.436], [10.663, 6.491, 26.468], [9.559, 6.554, 22.845], [8.329, 9.988, 21.244], [7.142, 1.141, 20.899], [2.605, 9.987, 26.515], [5.41, 9.978, 26.464], [2.924, 4.732, 24.691], [0.204, 4.742, 24.505], [1.583, 3.246, 22.099], [9.607, 2.973, 22.863], [2.606, 6.481, 26.509], [8.18, 1.232, 24.704], [6.706, 1.23, 26.091], [7.852, 9.983, 26.521], [0.283, 4.76, 22.42], [0.21, 1.234, 24.508], [9.656, 1.26, 20.908], [10.656, 2.994, 26.459], [2.93, 1.232, 24.7], [4.444, 8.395, 20.824], [5.46, 8.224, 24.506], [8.182, 8.237, 24.71], [6.498, 4.767, 18.876], [1.533, 6.316, 22.121], [6.85, 4.761, 20.888], [5.453, 4.728, 24.498], [2.6, 2.986, 26.51], [4.311, 2.822, 22.77], [3.054, 10.006, 21.238], [1.91, 8.34, 20.831], [5.746, 1.227, 22.416], [0.212, 8.248, 24.515], [4.851, 3.185, 19.793], [8.176, 4.738, 24.698], [4.044, 6.481, 24.982], [7.847, 2.983, 26.51], [9.294, 6.487, 24.994], [1.456, 4.735, 26.088], [3.22, 6.714, 20.946], [5.459, 1.225, 24.503], [2.549, 6.817, 11.624], [5.409, 6.474, 26.46], [5.759, 8.251, 22.426], [3.056, 9.489, 15.997], [0.44, 8.216, 22.334], [8.197, 6.506, 21.074], [5.405, 2.982, 26.457], [6.868, 9.988, 22.732], [8.18, 3.572, 14.282], [1.462, 8.237, 26.098], [1.456, 1.236, 26.093], [2.62, 5.844, 16.494], [4.045, 9.982, 24.987], [7.852, 6.48, 26.519], [9.29, 2.987, 24.985], [4.673, 7.394, 17.286], [10.662, 9.995, 26.479], [4.04, 2.982, 24.98], [4.298, 6.576, 22.773], [6.797, 6.459, 22.598], [9.552, 9.904, 22.836], [8.243, 2.942, 21.049], [9.468, 4.746, 20.905], [6.702, 4.731, 26.086], [0.54, 1.399, 22.334], [9.298, 9.987, 24.999], [2.93, 8.234, 24.703], [5.511, 4.689, 22.416], [3.629, 4.645, 21.349], [4.625, 4.519, 17.523], [1.126, 7.228, 13.986], [7.654, 6.325, 19.075], [2.384, 6.422, 19.002], [4.773, 6.023, 19.482], [7.238, 4.551, 16.755], [3.03, 1.591, 16.927], [7.145, 8.321, 20.905], [7.649, 3.158, 19.122], [5.68, 7.826, 15.328], [1.532, 10.048, 22.589], [2.106, 1.304, 20.913], [2.536, 6.548, 13.357], [2.581, 4.862, 13.71], [3.357, 2.882, 20.698], [4.3, 9.988, 22.861], [6.075, 8.153, 18.948], [8.042, 9.99, 18.876], [6.827, 3.002, 22.584], [3.91, 7.326, 14.008], [4.427, 1.09, 20.786], [10.162, 9.141, 17.219], [3.253, 3.625, 15.786], [2.726, 9.949, 18.768], [8.542, 0.75, 16.401], [5.469, 3.305, 14.927], [6.559, 5.825, 14.362], [9.655, 8.213, 20.78], [3.482, 10.482, 17.296], [5.2, 10.415, 17.515], [8.569, 9.77, 17.222], [2.341, 3.282, 19.414], [6.869, 4.292, 15.083], [3.744, 6.023, 17.805], [6.224, 1.402, 18.916], [2.687, 8.388, 9.99], [0.681, 8.024, 18.935]]}, "run_times": ["melt and quench of 2 cells with the learned potential PET-MAD, 64 runs (180 atoms): 3,535 to 6,091 s each on 4 vCPUs (AMD EPYC).", "r²SCAN relaxation, 128 runs (180 atoms): 208 to 1,401 s each on 16 vCPUs (AMD EPYC, Intel Xeon).", "HSE06 single point (180 atoms): 2,008 s on 16 vCPUs (AMD EPYC)."]}